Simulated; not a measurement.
{"formula": "CaIrSn", "space_group": "P4/nmm", "property": "Mössbauer parameters", "of": {"nucleus": "193Ir"}, "method": {"name": "r²SCAN", "program": "dft", "known_error": "These runs use's own PAW data, which differ from the ground state's."}, "notes": ["Spin–orbit coupling is left out, which can move the gradients at and beside Ir and Sn. In our tests it moved some heavy elements' by next to nothing, and Bi's in Bi₂Se₃ by over half."], "values": {"sites": {"Ir": {"isomer_shift_mm_per_s": -0.62, "quadrupole_splitting_mm_per_s": 0.16, "Vzz_1e21_V_per_m2": 1.04, "asymmetry": 0, "Vzz_axis": "along c"}}}, "structure": {"origin_choice": 2, "cell": {"a": 4.421, "c": 7.093}, "sites": [["Ca", "2c", 0.25, 0.25, 0.306], ["Ir", "2a", 0.75, 0.25, 0], ["Sn", "2c", 0.25, 0.25, 0.7849]], "relaxed_in": "r²SCAN", "starting_structure": "a calculated one from the Alexandria database"}, "ground_state": {"method": "r²SCAN", "program": "dft", "energy_above_hull_meV_per_atom": 27, "magnetic_order": "none"}, "notes_on_the_results": {"notes": ["The parameters are for atoms at rest. Velocities are for the γ ray of 73 keV. The splitting has the sign of eQVzz, for the ground level's tabulated quadrupole moment Q of +751 mb (Stone, IAEA, INDC(NDS)-0833, 2021).", "By Löwdin's projections in the DFT code, Ir's d orbitals hold 8.18 electrons, and dxy + dx²−y² − (dxz + dyz)/2 − dz² is −0.17, with z along the axis of Vzz. These counts move charge from anions to cations, so they compare only between sites with like neighbours, and to about 0.03 electron. A positive imbalance makes Vzz more positive, but uneven p orbitals, which aren't counted, often outweigh it.", "The isomer shift is against Ir metal, from the density at the nucleus by a straight line that is fitted to the measured shifts of 7 sites. So few sites make the known error itself unsure, and five of them are complex ions, which we calculated in salts of our own choice.", "The remaining notes are on the crystal's structure and ground state.", "Another structure of this formula, one from OQMD in space group Pnma, lies 26 meV per atom below the crystal."]}, "run_times": {"this_property": ["r²SCAN single point with electric field gradients (6 atoms, 2,704 k-points): 52 s on 4 vCPUs (Intel Xeon).", "r²SCAN single point with electric field gradients on a coarser k-mesh as a check (6 atoms, 1,400 k-points): 22 s on 4 vCPUs (Intel Xeon).", "r²SCAN single point (6 atoms, 640 k-points): 21 s on 4 vCPUs (Intel Xeon).", "Together these used 6.3 vCPU-minutes."]}}